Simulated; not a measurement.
{"formula": "US2Cl2", "space_group": "C2/m", "property": "magnetic ground state among collinear orders", "method": {"name": "r²SCAN+rVV10", "program": "dft", "known_error": "On compounds of Ce, Yb and the actinides in our tests, it told rightly whether a magnet has a net moment or is an antiferromagnet in 29 of 41, and gave moments to 30 of 43 that have no magnetic order. Its competing phases and elements may have used any of our builds. Put on one zero, their energies agreed within 0.13 meV per atom in nine of ten, but about one magnetic run in fifty ended in another state."}, "notes": ["The moments are spins alone, and a site's is that within a sphere whose radius is about 0.4 of its atom's shortest bond.", "The values with spin–orbit coupling rest on a further run, with no atom moved and the spins started along c. All the others leave it out. A small change in an actinide's spin doesn't show that the coupling matters little.", "A partly filled 5f shell has several states in r²SCAN, and a calculation can end in one that is up to 0.1 eV per atom above the lowest, with another gap and another ranking of the magnetic orders.", "The moments on uranium are the spins alone, without the orbital moment, which opposes the spin and is usually as large or larger. The real moments on uranium, and their order, may be quite different, or they may vanish.", "r²SCAN puts the filled 5f levels of uranium too high and the empty ones too low, so the real gap may be much wider than r²SCAN's, as it was by 1.5 to 2 eV in our tests of three dioxides."], "caution": "Some of these results are doubtful; see the notes after them.", "values": {"magnetic_order": "antiferromagnetic", "kind_of_order_is_decided_in_this_method": true, "net_moment_μB_per_formula_unit": 0.0, "site_moments_μB": {"U": [1.93, -1.93]}, "with_spin_orbit": {"sizes_of_spin_moments_μB": {"U": 1.8}}, "without_it_on_the_same_k_points": {"sizes_of_spin_moments_μB": {"U": 1.93}}, "list_of_orders": [{"order": "the ground state's order (spins opposed in all of the U–U pairs at 3.73 Å, none at 4.28 Å and none at 6.67 Å)", "energy_meV_per_magnetic_atom": -4.3}, {"order": "spins opposed in all of the U–U pairs at 3.73 Å, none at 4.28 Å and all at 6.67 Å", "energy_meV_per_magnetic_atom": -4.2}, {"order": "spins opposed in all of the U–U pairs at 3.73 Å, half at 4.28 Å and none at 6.67 Å", "energy_meV_per_magnetic_atom": -2.8}, {"order": "spins opposed in all of the U–U pairs at 3.73 Å, half at 4.28 Å and all at 6.67 Å", "energy_meV_per_magnetic_atom": -2.6}, {"order": "parallel spins", "energy_meV_per_magnetic_atom": 0}]}, "structure": {"cell": {"a": 6.775, "b": 12.697, "c": 6.672, "beta": 112.14}, "sites": [["U", "4g", 0, 0.1467, 0], ["S", "4i", 0.1406, 0, 0.3308], ["S", "4i", 0.3265, 0, 0.1471], ["Cl", "8j", 0.2322, 0.2046, 0.7516]], "relaxed_in": "r²SCAN+rVV10", "starting_structure": "a calculated one, made by putting other elements into a structure from the Materials Project or the Crystallography Open Database and relaxing it with the learned potential PET-OMat"}, "ground_state": {"method": "r²SCAN+rVV10", "program": "dft", "energy_above_hull_meV_per_atom": 0}, "notes_on_the_results": {"notes": ["By their coarse meshes of k-points, the list's energies can be several meV off.", "Spins are opposed in all of the U–U pairs at 3.73 Å and in none at 4.28 Å. The spins form alternating (120) layers, 2.2 Å apart.", "This is the lowest state found from 18 collinear starts. The list's distances and energies, per U, are from rougher runs with fewer k-points, on the structure relaxed from parallel spins. With the two compared states relaxed and with the full k-points, this state lies 4.4 meV per U below parallel spins. The list leaves out further states, from −1.2 up."]}}